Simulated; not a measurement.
{"material": "amorphous B₅₃Mg₄₇ oxide", "nominal_atomic_percent": {"B": 23.4, "Mg": 20.75, "O": 55.85}, "how_its_cells_were_made": "The learned potential PET-MAD-S 1.6 cooled 6 melts of about 102 atoms (starting temperature 2800 to 3300 K) at 76 to 92 K/ps, with its pressure corrected to DFT's, to 45% of their starting temperature, and then to 300 K in a few ps. VASP, in r²SCAN+rVV10 without spin, then relaxed each glass's atoms and volume at 0 K. Springs kept the hot anions from pairing. So fast a quench leaves more disorder than a real glass has, and the composition may really crystallise or unmix.", "cell": "Number 1 of 6. One cell's values scatter about the glass's.", "atoms_in_the_cell": {"B": 24, "Mg": 21, "O": 57}, "structure": {"method": "A learned potential's quench, last relaxed in r²SCAN+rVV10 by our DFT code.", "cubic_cell_side_angstrom": 10.271, "positions_angstrom": {"B": [[8.94, 0.51, 8.76], [5.23, 4.36, 9.15], [1.37, 3.46, 5.26], [7.55, 1.16, 3.74], [8.74, 3.4, 2.86], [2.87, 2.09, 8.56], [7.0, 7.6, 1.36], [6.44, 5.48, 4.66], [9.55, 8.05, 6.31], [4.06, 10.17, 1.83], [1.06, 9.26, 5.66], [3.85, 3.29, 1.99], [1.03, 8.57, 7.87], [1.79, 7.06, 2.93], [5.43, 0.18, 4.74], [2.84, 0.11, 10.08], [5.65, 1.7, 1.44], [9.77, 4.02, 0.24], [4.58, 3.13, 7.11], [1.79, 9.51, 3.22], [8.48, 5.21, 8.81], [1.36, 7.37, 10.09], [9.74, 0.98, 6.5], [5.19, 8.54, 7.63]], "Mg": [[2.44, 4.65, 10.14], [4.14, 7.85, 4.9], [8.78, 8.03, 9.41], [2.79, 1.25, 4.06], [6.44, 10.09, 9.7], [3.94, 4.97, 4.76], [6.4, 4.8, 1.73], [7.56, 8.55, 4.04], [7.09, 6.66, 6.78], [8.93, 3.81, 6.32], [0.54, 1.62, 9.76], [3.98, 6.52, 1.49], [1.43, 3.98, 2.62], [6.33, 3.14, 4.7], [0.16, 9.5, 1.3], [7.37, 2.75, 9.33], [9.53, 6.17, 1.78], [10.08, 1.28, 4.11], [3.71, 0.06, 7.02], [3.86, 6.58, 7.64], [1.32, 5.95, 5.2]], "O": [[5.17, 0.63, 2.19], [2.09, 2.83, 9.33], [3.42, 2.42, 7.34], [9.93, 8.32, 7.68], [3.95, 9.87, 0.47], [1.29, 8.3, 2.59], [0.1, 7.59, 0.32], [7.17, 8.43, 0.27], [5.89, 6.79, 1.53], [1.74, 7.93, 8.85], [0.87, 6.05, 3.07], [5.73, 4.77, 3.7], [8.04, 7.51, 2.31], [4.07, 5.09, 9.0], [6.2, 4.42, 10.06], [6.42, 1.54, 0.4], [0.49, 4.28, 5.96], [1.61, 0.14, 0.25], [5.69, 9.18, 4.41], [8.29, 4.07, 8.11], [8.32, 0.13, 3.47], [3.5, 4.55, 1.59], [2.93, 2.45, 2.46], [5.44, 9.77, 8.1], [5.94, 6.65, 5.1], [0.92, 0.29, 2.88], [5.44, 3.3, 8.2], [1.69, 9.35, 6.99], [8.28, 6.44, 8.31], [3.14, 0.75, 8.85], [2.23, 4.17, 4.43], [10.19, 10.21, 5.67], [7.7, 0.88, 8.51], [3.13, 6.92, 3.25], [0.41, 7.87, 5.52], [8.33, 4.55, 2.29], [3.1, 6.24, 5.92], [9.37, 10.09, 9.87], [4.28, 0.7, 5.25], [9.03, 5.16, 10.11], [10.0, 3.03, 3.15], [1.4, 2.1, 5.21], [9.0, 1.91, 5.88], [4.86, 3.59, 5.9], [8.31, 7.96, 5.87], [7.69, 2.5, 3.29], [9.33, 2.77, 10.26], [5.22, 2.97, 1.86], [0.69, 4.36, 0.82], [5.72, 7.33, 7.99], [10.02, 0.95, 7.89], [4.11, 8.45, 6.77], [7.45, 4.82, 5.36], [2.33, 6.64, 0.39], [2.04, 9.42, 4.67], [6.44, 1.17, 4.6], [3.21, 9.83, 2.79]]}}, "density": {"method": "The volume that VASP's r²SCAN+rVV10 gave after the learned potential's quench.", "known_error": "It was 4% from the measured density (root mean square) in 45 oxide glasses and dense films.", "g_per_cm3": 2.58}, "thermal_conductivity": {"method": "Calculated by the harmonic theory of Allen and Feldman, in r²SCAN+rVV10 without spin, by our plane-wave PAW DFT code. That relaxed the cell's atoms again at its volume, to 0.003 eV/Å, and found its force constants by perturbation theory, at 500 eV and Γ. They were interpolated to 4×4×4 wavevectors, with the long-ranged forces of the Born charges. A mode's diffusivity sums its couplings to the others by the heat flux, and we gave that sum's delta function a Gaussian's standard deviation of 1.5 meV, which is four spacings of the lower half of the modes. The modes have Bose–Einstein statistics, and the structure is frozen at every temperature. Anharmonicity, the long free paths of sound waves, any electrons' heat and a film's interfaces are left out.", "known_error": "It usually reads low, and it failed its check on films. For about 55 bulk oxide glasses at room temperature, it gave a median 0.8 of the measured value, and 0.65 to 1.1 for eight in ten. About a quarter of those were measured as diffusivities, which we multiplied by our own heat capacities. For 19 oxide and nitride films the median was 0.8 too, but that range was 0.5 to 1.6, and it predicted the changes between one laboratory's films no better than assuming none. In–Zn and In–Ga–Zn oxides read 0.45 to 0.75, and no oxide of Hf or Zr could be checked. Other temperatures are nearly unchecked, and the cold values can be much lower still, as Si₃N₄'s was at 100 K.", "at_300_k_w_per_m_k": 0.939, "along_x_y_and_z_at_300_k_w_per_m_k": [0.955, 0.891, 0.969], "by_temperature_w_per_m_k": {"100 K": 0.479, "150 K": 0.673, "200 K": 0.798, "250 K": 0.881, "300 K": 0.939, "400 K": 1.02, "500 K": 1.06, "600 K": 1.1}}, "dielectric_response": {"method": "Perturbation theory in r²SCAN+rVV10 by our DFT code, on a shifted 2×2×2 mesh, with the ions' part from the harmonic modes at Γ. One soft mode can dominate that part in a cell.", "known_error": "These weren't themselves checked against measurements. In 356 oxide cells both constants were a median 2% above those of a method in VASP, whose static constant erred by about 25% against measured oxides. That one was 1.6 to 1.8 times too high for five of nine films with much La or Zr, and only 0.4 to 0.6 of the four highest measured constants, those of Nb₂O₅, SrTa₂O₆, LaLuO₃ and a bismuth borate.", "electronic_dielectric_constant": 2.55, "static_dielectric_constant": 11.0, "mean_born_charges_e": {"B": 2.1, "Mg": 2.05, "O": -1.64}}, "run_times": ["r²SCAN+rVV10 relaxation, perturbation theory with a field and Allen–Feldman sums in our DFT code (102 atoms): 411 s on 16 vCPUs (AMD EPYC)."]}